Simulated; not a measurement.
{"formula": "MgZn3O4", "space_group": "Cm", "property": "surface energy and band edges", "of": {"face": "(1 0 -1)", "terminations": ["MgZnO2, with Zn2O2 at 0.93 Å beneath it as cut", "Zn2O2, with MgZnO2 at 0.93 Å beneath it as cut"]}, "method": {"name": "r²SCAN on a slab, with HSE06 for the band edges that are marked so", "program": "dft", "known_error": "In our tests on ten faces, ionisation energies were on average 0.4 eV off in HSE06 and 0.8 in r²SCAN, and up to 1.1 and 1.7 too low (MgO), and seven faces' affinities 0.3 and 0.4 eV off on average, and up to 0.9 and 1.2; the surface energy is untested."}, "notes": ["The band edges are the crystal's own, and leave out the face's states in the gap, which either side may hold.", "The cut breaks 8.9 Zn–O (1.96 to 1.98 Å) and 3.0 Mg–O (1.97 Å) bonds per nm², for the two new faces together.", "The slab's two sides differ, so its energy and stress are their means, and any pair of numbers is in the order of the terminations.", "The slab is bare and stoichiometric. A learned potential (PET-OMat) chose its cut and starting positions, from which r²SCAN relaxed it, with its middle held. A reconstruction may have been missed.", "The remaining notes are on the crystal's structure and ground state.", "The gap of an oxide of Zn, Cd, In or tetravalent Sn in r²SCAN is often half the real one."], "caution": "Some of these results are doubtful; see the notes after them.", "structure": {"cell": {"a": 11.784, "b": 3.25, "c": 5.609, "beta": 118.43}, "sites": [["Mg", "2a", 0, 0, 0], ["Zn", "2a", 0.2474, 0, 0.9094], ["Zn", "2a", 0.4985, 0, 0.495], ["Zn", "2a", 0.7481, 0, 0.4147], ["O", "2a", 0.0565, 0, 0.7219], ["O", "2a", 0.3064, 0, 0.3042], ["O", "2a", 0.5571, 0, 0.2204], ["O", "2a", 0.8096, 0, 0.8084]], "relaxed_in": "r²SCAN", "starting_structure": "a calculated one from the Materials Project", "slab": {"atoms": 48, "thickness_A": 16.8, "surface_cell": {"a": 3.25, "b": 10.36, "gamma": 90.0}}}, "values": {"mean_surface_energy_J_per_m2": 1.21, "ionisation_energy_eV": [5.69, 6.38], "electron_affinity_eV": [3.88, 4.56], "ionisation_energy_hse06_eV": [6.54, 7.17], "electron_affinity_hse06_eV": [3.46, 4.09], "filled_surface_states_above_valence_top_eV": 0.36, "mean_tensile_surface_stress_averaged_over_directions_N_per_m": -1.3, "outer_atoms_move_out_from_slab_middle_A": [{"Zn": -0.3, "O": -0.02, "Mg": -0.24}, {"Zn": -0.32, "O": -0.05}]}, "ground_state": {"method": "r²SCAN", "program": "dft", "energy_above_hull_meV_per_atom": 25, "magnetic_order": "none"}, "notes_on_the_results": {"notes": ["The surface stress isn't converged with thickness: a thinner slab gives -1.0 N/m."]}, "run_times": {"this_property": ["The learned potential PET-OMat, first guess at the structure, which DFT may not use (8 atoms): 8 s on 4 vCPUs (Intel Xeon).", "The learned potential PET-OMat, screening and relaxations of candidate slabs, 4 runs (at most 128 atoms): from 28 s (1 face) to 3.3 min (14 faces) on 16 vCPUs, summing to 5.1 min.", "r²SCAN single point, 12 runs: from 6 s (8 atoms, 120 k-points) to 97 s (48 atoms, 14 k-points, cell with vacuum) on 4 vCPUs, summing to 7.3 min.", "r²SCAN single point, 8 runs: from 16 s (56 atoms, 6 k-points, cell with vacuum) to 2.6 min (40 atoms, 153 k-points, cell with vacuum) on 16 vCPUs (AMD EPYC), summing to 7.7 min.", "r²SCAN relaxation in a fixed cell, 5 runs (cell with vacuum): from 10 s (32 atoms, 9 k-points, 5 steps) to 59 s (88 atoms, 6 k-points, 4 steps) on 16 vCPUs (AMD EPYC), summing to 2.2 min.", "r²SCAN relaxation in a fixed cell (56 atoms, 6 k-points, cell with vacuum, 4 steps): 64 s on 4 vCPUs (Intel Xeon 6975P-C).", "r²SCAN single point with band energies, 3 runs: from 5 s (8 atoms, 80 k-points, bands at 1 k-point) to 98 s (48 atoms, 16 k-points, bands at 20 k-points, cell with vacuum) on 4 vCPUs (AMD EPYC), summing to 1.8 min.", "r²SCAN single point with band energies, 2 runs (cell with vacuum): 54 s (48 atoms, 14 k-points, bands at 23 k-points) and 97 s (88 atoms, 8 k-points, bands at 22 k-points) on 16 vCPUs (AMD EPYC).", "HSE06 single point with band energies (8 atoms, 108 k-points, bands at 1 k-point): 15 s on 16 vCPUs (AMD EPYC).", "HSE06 single point, 3 runs (cell with vacuum): from 3.8 min (32 atoms, 4 k-points) to 12 min (56 atoms, 6 k-points) on 16 vCPUs (AMD EPYC), summing to 20 min.", "Together these used 11 vCPU-hours.", "These runs were for 5 cuts of its faces together."]}}